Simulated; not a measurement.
{"formula": "V(PO4)F", "space_group": "C2/c", "property": "dielectric response", "method": {"name": "r²SCAN+U (U = 1 eV on V) finite displacements for the vibrations and the Born charges, by forces and Berry phases, and HSE06 perturbation theory for the electronic permittivity, at 0 K, in its magnetic order", "program": "dft", "known_error": "In our tests of this method on magnetic insulators in which HSE06 gave a value, most of them with a U, the electronic permittivity was typically 5% from the measured one (12 crystals, whose mean errors reached 10%), and the static one typically 7% (15, many measured at room temperature, whose mean errors reached 21%)."}, "notes": ["Perturbation theory here doesn't take r²SCAN with spin, so the electronic permittivity is HSE06's, on the same structure.", "The indices and the reflectance, at normal incidence, hold well below the gap and above the vibrations, and the polarisability is by Clausius and Mossotti's relation. A single permittivity is a mean over directions, and the single index and the reflectance follow from the mean electronic permittivity. The principal indices are listed lowest first, and the birefringence is their spread.", "Tensors have x along a and y in the plane of a and b, and a Born tensor is that of the atom at its site's listed position, with a row for each direction of the field. An element's sites are numbered in the structure's order.", "The listed frequencies are harmonic, at Γ and transverse, with each degenerate set given once. Stability away from Γ wasn't calculated.", "The remaining notes are on the crystal's structure and ground state.", "r²SCAN+U can choose the wrong magnetic order, or give one to a crystal that really has none.", "A U can give moments to a compound with one d electron that really has none, as it does the metal SrVO₃, and VO₂, whose ions really pair."], "caution": "Some of these results are doubtful; see the notes after them.", "values": {"static_permittivity": 15.7, "electronic_permittivity": 3.79, "ionic_permittivity": 11.9, "refractive_index": 1.95, "principal_refractive_indices": [1.79, 1.902, 2.133], "birefringence": 0.342, "reflectance_below_the_gap": 0.103, "electronic_polarisability_Å3_per_formula_unit": 9.32, "static_permittivity_tensor": [[20.3, 0, -5.3], [0, 11.5, 0], [-5.3, 0, 15.3]], "electronic_permittivity_tensor": [[4.18, 0, -0.6], [0, 3.62, 0], [-0.6, 0, 3.58]], "born_charges_e": [{"site": "V", "mean": 5.6, "tensor": [[6.37, 0.38, -0.91], [2.17, 4.89, -0.28], [-0.8, 1.07, 5.53]]}, {"site": "P", "mean": 5.36, "tensor": [[6.2, 0, -1.09], [0, 4.93, 0], [-1.26, 0, 4.95]]}, {"site": "O1", "mean": -2.61, "tensor": [[-4.06, -0.85, 1.82], [-1.32, -1.63, 0.71], [1.85, 0.39, -2.15]]}, {"site": "O2", "mean": -2.18, "tensor": [[-1.59, 0.73, -0.32], [0.84, -3.02, 1.17], [-0.31, 1.11, -1.92]]}, {"site": "F", "mean": -1.37, "tensor": [[-1.26, 0, -1.01], [0, -0.51, 0], [-1.02, 0, -2.35]]}], "infrared_active_frequencies_cm-1": [154, 181, 220, 242, 244, 283, 294, 304, 342, 368, 427, 444, 444, 498, 597, 616, 641, 905, 950, 1029, 1050], "permittivity_that_each_adds": [0.16, 0.02, 0.24, 0.31, 0.59, 2.09, 1.0, 1.71, 2.75, 0.23, 0.11, 0.19, 0.53, 0.3, 0.15, 0.03, 0.01, 0.79, 0.39, 0.23, 0.05], "other_optical_frequencies_cm-1": [100, 131, 184, 198, 272, 298, 322, 404, 417, 445, 521, 548, 600, 612, 974, 978, 1064, 1152], "highest_polar_longitudinal_frequency_cm-1": 1200}, "structure": {"cell": {"a": 7.175, "b": 7.159, "c": 7.151, "beta": 118.05}, "sites": [["V", "4c", 0.25, 0.25, 0], ["P", "4e", 0, 0.1225, 0.25], ["O", "8f", 0.1044, 0.2525, 0.1537], ["O", "8f", 0.1705, 0.0069, 0.426], ["F", "4e", 0, 0.6663, 0.25]], "relaxed_in": "r²SCAN+U (U = 1 eV on V)", "starting_structure": "a calculated one from the Materials Project"}, "ground_state": {"method": "r²SCAN+U", "program": "dft", "energy_above_hull_meV_per_atom": 0, "magnetic_order": "ferromagnetic", "kind_of_order_is_decided_in_this_method": false}, "notes_on_the_results": {"notes": ["Of the 11.9 that the ions add to the mean permittivity, 2.75 comes from the vibration at 342 cm⁻¹ (kinetic energy 78% O), 2.09 from that at 283 cm⁻¹ (43% O, 31% V and 23% F) and 1.71 from that at 304 cm⁻¹ (48% V and 44% O). The lowest vibration that adds 0.1 or more is at 154 cm⁻¹ (51% V and 45% O), and adds 0.16. The polar vibrations' mean frequency, weighted by what each adds and taken over inverse squares, is 319 cm⁻¹.", "The lowest optical vibration's kinetic energy is 73% O, 15% F and 12% P, and the highest one's 64% O and 35% P.", "Where the gap without exact exchange is narrow or closed, as it is here, HSE06's electronic permittivity can be far off.", "The structure's symmetry forbids piezoelectricity.", "For comparison, the crystal was relaxed again and calculated wholly in PBEsol, with a U of 2.4 eV on V. Its volume there is 1.2% larger. That gives a mean electronic permittivity of 4.66 and a static one of 17.2, with the lowest vibration at 89 cm⁻¹. That relaxation, and any run in PBEsol with phonons or Berry phases, count in this record's times, but not in its values.", "The remaining notes are on the crystal's structure and ground state.", "The magnetic order is undecided, since the lowest states are too close to rank with confidence.", "The gap depends on the order: in r²SCAN+U and on the same k-points, another state, with opposed spins and no net moment, has a gap that is 0.11 eV wider."]}, "run_times": {"this_property": ["r²SCAN+U finite-difference Γ-point phonons with their ground state (14 atoms, 144 k-points, spin-polarised): 9.2 min on 16 vCPUs (AMD EPYC).", "r²SCAN+U single point with Berry-phase polarisation, 24 runs (14 atoms, 384 k-points, spin-polarised): 50 s to 2.1 min each on 16 vCPUs (AMD EPYC), summing to 38 min.", "HSE06 single point (14 atoms, 54 k-points, spin-polarised): 2.3 min on 16 vCPUs (AMD EPYC).", "HSE06 DFPT permittivity and Born charges with their ground state (14 atoms, 54 k-points, spin-polarised): 7.5 min on 32 vCPUs (AMD EPYC).", "PBEsol+U single point, 4 runs (14 atoms, spin-polarised): from 7 s (32 k-points, light settings) to 12 s (75 k-points) on 4 vCPUs (AMD EPYC), summing to 39 s.", "PBEsol+U single point (14 atoms, 243 k-points, spin-polarised): 12 s on 16 vCPUs (AMD EPYC).", "PBEsol+U search for the lowest filling of the orbitals, 2 runs (14 atoms, 18 k-points, spin-polarised, light settings): 5 to 44 s each on 4 vCPUs (AMD EPYC).", "PBEsol+U relaxation (14 atoms, 75 k-points, spin-polarised, 6 steps): 10 s on 16 vCPUs (AMD EPYC).", "PBEsol+U single point with band energies, 2 runs (14 atoms, 243 k-points, spin-polarised): 13 s (bands at 35 k-points) and 16 s (bands at 109 k-points) on 16 vCPUs (AMD EPYC).", "PBEsol+U DFPT Γ-point phonons, permittivity and Born charges with their ground state (14 atoms, 144 k-points, 576-point k-mesh for the field's response in a reduced basis, spin-polarised): 10 min on 16 vCPUs (AMD EPYC).", "Together these used 20 vCPU-hours."]}}